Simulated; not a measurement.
{"formula": "KBiCrCl6", "space_group": "C2/c", "property": "relaxed structure and formation energy", "method": {"name": "r²SCAN+U+rVV10 (U = 1 eV on Cr)", "program": "dft", "known_error": "On oxides and halides with a U in our tests, it missed measured formation enthalpies by 0.03 eV per atom and volumes by 2% on average. Its competing phases and elements may have used any of our builds. Put on one zero, their energies agreed within 0.13 meV per atom in nine of ten, but about one magnetic run in fifty ended in another state."}, "notes": ["A learned potential took the relaxation's first steps, and DFT finished it. No distortion of lower symmetry was looked for, except any that an order of spins or orbitals brings, so the crystal may be unstable against one.", "The values with spin–orbit coupling rest on a further run, with no atom moved and the spins started along c. All the others leave it out. In our tests on four compounds of Pb, formation energies lay 0.12 eV per atom below measured enthalpies on average without the coupling, and 0.03 below with it.", "The hull is built from a list of measured and predicted phases of these elements, in the same method. Most of those were relaxed by a learned potential and then loosely by DFT, which in a few left the potential's cell as it was.", "The energies of the metals with a U, and of O₂, F₂ and Cl₂, each have a shift that is fitted to measured formation enthalpies.", "A label such as Cl1 counts that element's sites, in the structure's order.", "The formation energy is relative to bcc K, rhombohedral Bi, Cr's fitted energy and Cl₂'s fitted energy.", "Our list of phases has no other structure of this formula, so none was compared.", "In our tests on five chlorides and bromides, the gap in r²SCAN with a U was up to 1.5 eV too narrow.", "With spin–orbit coupling a gap in r²SCAN+U+rVV10 is usually too narrow, so it needn't be nearer the real one than the gap without.", "r²SCAN+U+rVV10 can choose the wrong magnetic order, or give one to a crystal that really has none.", "With a U, an order of the d orbitals can distort a crystal far more than it really does."], "caution": "Some of these results are doubtful; see the notes after them.", "structure": {"cell": {"a": 6.935, "b": 11.648, "c": 13.089, "beta": 92.31}, "sites": [["K", "4a", 0, 0, 0], ["Bi", "4e", 0, 0.3344, 0.25], ["Cr", "4e", 0, 0.671, 0.25], ["Cl", "8f", 0.1272, 0.4751, 0.8643], ["Cl", "8f", 0.1662, 0.184, 0.8549], ["Cl", "8f", 0.1829, 0.1874, 0.3713]], "relaxed_in": "r²SCAN+U+rVV10 (U = 1 eV on Cr)", "before_relaxation": {"source": "a calculated one from the Alexandria database", "space_group": "P-31c", "cell": {"a": 6.91, "c": 13.629}, "sites": [["K", "2b", 0, 0, 0], ["Bi", "2c", "1/3", "2/3", 0.25], ["Cr", "2d", "2/3", "1/3", 0.25], ["Cl", "12i", 0.0253, 0.3847, 0.6424]]}}, "values": {"formation_energy_eV_per_atom": -1.458, "energy_above_hull_meV_per_atom": 46, "band_gap_eV": 1.55, "gap_is_direct": false, "least_direct_gap_eV": 1.58, "density_g_per_cm3": 3.22, "volume_Å3_per_atom": 29.34, "magnetic_order": "ferromagnetic", "kind_of_order_is_decided_in_this_method": false, "net_moment_μB_per_formula_unit": 4.0, "formation_energy_with_spin_orbit_eV_per_atom": -1.41, "band_gap_with_spin_orbit_eV": 1.35, "dimensions_of_bonding": 3, "is_polar": false, "nearest_neighbours_Å": {"Cr–Cl": 2.41, "Bi–Cl": 2.63, "K–Cl": 3.06}, "neighbours": {"K": "6 Cl (2 at 3.06, 2 at 3.09 and 2 at 3.12 Å) [KCl₆ octahedron]", "Bi": "6 Cl (2 at 2.63, 2 at 2.75 and 2 at 2.80 Å) [BiCl₆ octahedron, angles 75 to 99°]", "Cr": "6 Cl (2 at 2.41, 2 at 2.44 and 2 at 2.77 Å) [CrCl₆ octahedron, uneven bonds, angles 85 to 97°]", "Cl1": "1 Cr at 2.41 Å, 1 Bi at 2.80 Å and 1 K at 3.09 Å", "Cl2": "1 Cr at 2.44 Å, 1 Bi at 2.75 Å (Cr–Cl–Bi 99°) and 1 K at 3.12 Å", "Cl3": "1 Bi at 2.63 Å, 1 Cr at 2.77 Å and 1 K at 3.06 Å"}, "shortest_distances_of_other_pairs_Å": {"Bi–Cr": 3.92}, "lowest_mixture_of_other_formulas": [{"formula": "CrCl3", "space_group": "R-3", "share_of_atoms": 0.444, "formation_energy_eV_per_atom": -1.428, "structure_is_from": "the Materials Project"}, {"formula": "K2BiCl5", "space_group": "Pnma", "share_of_atoms": 0.444, "formation_energy_eV_per_atom": -1.765, "structure_is_from": "Alexandria"}, {"formula": "BiCl3", "space_group": "Cmc2_1", "share_of_atoms": 0.074, "formation_energy_eV_per_atom": -1.146, "structure_is_from": "our own calculations"}, {"formula": "Bi", "share_of_atoms": 0.037}], "energy_above_that_mixture_meV_per_atom": 46}, "notes_on_the_results": {"notes": ["Another state ties with parallel spins, which are shown by convention.", "The lowest orders that were compared lie within 1 meV per magnetic atom of each other, so in this method the crystal would order only below about 10 K, if at all, unless other pairs of spins couple more strongly.", "The crystal's relaxation began in space group P-31c with 18 atoms in the primitive cell, and didn't keep that symmetry.", "Through its 6 Cl, Bi shares edges with 3 Cr. Through its 6 Cl, Cr shares edges with 3 Bi. That count leaves out K.", "The magnetic order is undecided, since the lowest states are too close to rank with confidence.", "The gap depends on the order: in r²SCAN+U+rVV10 and on the same k-points, another state, with opposed spins and no net moment, has a gap that is 0.09 eV wider.", "Occupations of the d shells' natural orbitals, out of 1 for each spin, with U = 1 eV on Cr: Cr, majority 0.99 × 3, 0.98, 0.26 and minority 0.16, 0.08, 0.05, 0.04 × 2.", "The electrons with a U may settle in several states, and this is the lowest that a search found in this cell. The orbitals with a U have less symmetry than the starting structure, and the atoms were free to follow.", "The band gap is indirect, from Γ to the zone-boundary point k = (0, 1, 0). Both edges of the gap belong to the majority spin. The least direct gap within one spin lies at a point near k = (0, 0.67, 0). Here k is in the reciprocal axes of the conventional cell."]}, "run_times": {"relaxation_and_ground_state": ["The learned potential PET-OMat, first guess at the structure, which DFT may not use (18 atoms): 13 s on 4 vCPUs (AMD EPYC).", "r²SCAN+U+rVV10 single point (18 atoms, 32 k-points, spin-polarised): 2.6 min on 4 vCPUs (Intel Xeon).", "r²SCAN+U+rVV10 search for the lowest filling of the orbitals, 3 runs (18 atoms, spin-polarised, light settings): from 52 s (9 k-points) to 7.2 min (12 k-points) on 4 vCPUs (Intel Xeon), summing to 11 min.", "r²SCAN+U+rVV10 single point, 13 runs (18 atoms, spin-polarised): from 29 s (12 k-points, light settings) to 96 s (32 k-points) on 4 vCPUs (Intel Xeon), summing to 11 min.", "r²SCAN+U+rVV10 single point, 12 runs (spin-polarised): from 6 s (36 atoms, 6 k-points, light settings) to 2.0 min (36 atoms, 54 k-points) on 16 vCPUs, summing to 4.5 min.", "r²SCAN+U+rVV10 relaxation, 2 runs (18 atoms, spin-polarised): 15 s (16 k-points, 7 steps) and 59 s (48 k-points, 8 steps) on 16 vCPUs.", "r²SCAN+U+rVV10 single point with band energies, 3 runs (18 atoms, spin-polarised): from 6 s (12 k-points, bands at 15 k-points) to 42 s (108 k-points, bands at 56 k-points) on 16 vCPUs, summing to 78 s.", "r²SCAN+U+rVV10+SOC single point with band energies, 2 runs (18 atoms, 12 k-points): 61 s (with a search for the band edges over many further k-points) and 75 s (bands at 15 k-points) on 16 vCPUs (Intel Xeon).", "Together these used 4.1 vCPU-hours."]}}